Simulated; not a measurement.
{"series": "A molecule breaks one of a surface atom's bonds (the etchant: X₂; the proton's relay: none; the surface: Si(100)-(2×1), with one X on each dimer atom; the site: 1; the bond: to *Si (a back bond); the atom's end groups: X; the atom's bonds to the solid: 3; the O atoms in its back bonds: 1)", "what_changes": "the halogen X", "about": "These values are gathered from the members' own records, and the series may have further members that aren't given here. A pair of members is compared in the methods that have both. The methods disagree on it if two put it in opposite orders, each by more than any stated margin, and it's otherwise too close to tell if one is within that margin. Signs are counted likewise. A percentage is null where the mean size is within the margin. Agreement between methods doesn't show that they're right.", "quantities": [{"quantity": "the reaction energy, in eV", "methods_and_checks": ["Plane-wave PAW DFT on slabs in VASP 6.6.1, with no zero-point terms. A learned potential proposed the structures, r²SCAN+rVV10 converged them, and any other method is a single point on those. Where 17 saddles from the same search were set against experiments, mostly for small molecules on silicon and metals, r²SCAN+rVV10's energy from the gas was off by 0.38 eV on average (70% of their mean size), and too low in 16. Against seven measured activation energies of eliminations from silanes, halodisilanes and germanes in the gas, r²SCAN+rVV10 with zero-point terms was off by 0.18 eV on average (8%), and missed our mark on the changes between like reactions (0.28 eV off, or about 100% of their mean size). On those molecules ωB97M-V (7%) and CCSD(T) (5%) met our marks. The highest step of one atom's removal didn't predict the measured activation energies of eight whole etches of Si and SiO₂, and missed our mark. Three of those, all by halogens or their atoms, had a stage for which no path to a stable product was found, and the other five were off by 0.8 eV on average (about 80%). These checks, and any counts of repeated searches, are from calculations in our DFT code, another code. The quickest 26 of 28 steps that were searched afresh in both codes had the same sort of outcome, though in one a search found only a part of the path. Their r²SCAN+rVV10 barriers and other energies differed by a mean 0.018 eV (under 2%), and by at most 0.05 eV but for two reaction energies (0.13 and 0.28 eV), whose searches probably found different products. The other 2 weren't compared. RPBE has no dispersion term, so can put a state that dispersion binds, as it does a large adsorbed molecule, far too high. The methods' agreement is therefore also counted without it."], "members": [{"member": "F", "note": "Its own record lists a doubt. A search for the etchant's first reaction there has a record of its own.", "r²SCAN+rVV10": -7.83, "HSE06-D3(BJ)": -7.51, "rev-vdW-DF2": -7.36, "RPBE": -6.75}, {"member": "Cl", "note": "Its own record lists a doubt. A search for the etchant's first reaction there has a record of its own.", "r²SCAN+rVV10": -2.55, "HSE06-D3(BJ)": -2.39, "rev-vdW-DF2": -2.34, "RPBE": -0.98}], "agreement": {"margin": 0.03, "all methods but RPBE": {"on_each_member's_sign": {"agree": 2, "disagree": 0}, "on_each_pair's_order": {"agree": 1, "disagree": 0}}, "all methods": {"on_each_member's_sign": {"agree": 2, "disagree": 0}, "on_each_pair's_order": {"agree": 1, "disagree": 0}}, "HSE06-D3(BJ) against r²SCAN+rVV10": {"on_each_member's_sign": {"agree": 2, "disagree": 0}, "on_each_pair's_order": {"agree": 1, "disagree": 0}, "mean_difference": 0.24, "mean_absolute_difference_as_percent_of_the_mean_size": 4.6, "mean_absolute_difference_in_changes_between_members_as_percent_of_their_mean_size": 3.0}, "rev-vdW-DF2 against r²SCAN+rVV10": {"on_each_member's_sign": {"agree": 2, "disagree": 0}, "on_each_pair's_order": {"agree": 1, "disagree": 0}, "mean_difference": 0.34, "mean_absolute_difference_as_percent_of_the_mean_size": 6.6, "mean_absolute_difference_in_changes_between_members_as_percent_of_their_mean_size": 4.9}, "RPBE against r²SCAN+rVV10": {"on_each_member's_sign": {"agree": 2, "disagree": 0}, "on_each_pair's_order": {"agree": 1, "disagree": 0}, "mean_difference": 1.32, "mean_absolute_difference_as_percent_of_the_mean_size": 25.5, "mean_absolute_difference_in_changes_between_members_as_percent_of_their_mean_size": 9.3}}}]}